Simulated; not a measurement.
{"material": "amorphous SiO₂/largely crystalline HfO₂ with an oxide layer of 75% Ca and 25% La", "family": "dipole layers between amorphous silica and largely crystalline hafnia", "design": {"dopant": "La", "codopant": "Ca", "share": 75}, "added_cations_1e14_per_cm2": {"Ca": 5.44, "La": 1.81}, "method": "Learned potentials made this structure. NEP89 quenched the two films, and PET-MAD relaxed them, and then, with every mass set to 25 u, melted the middle of the stack at 5000 K, held it at 3200 K for 4.5 ps, cooled it to 1400 K in 9 ps and then to 100 K, and relaxed it. r²SCAN at 500 eV (PAW, Γ point, dipole correction) then relaxed it for up to 12 steps, towards 0.12 eV/Å. Atoms tagged 0 stayed where the potentials put them, and those tagged 2 moved as one body. The undoped stacks' and crystalline oxides' values were calculated beforehand in the DFT code, with the same PAW files. A threshold shift is the vacuum step of a blank, which is the same stack with a layer of HfO₂, less this stack's.", "check_against_measurements": "This method missed its check: for six elements, differences between mean shifts were 0.32 V off, where 0.25 was allowed and predicting no change gives 0.44. That supports a large change's direction, and not its size. The other quantities are unchecked. No measured shift was compared for Ca.", "limits": "There is no silicon channel, gate metal or fixed charge, and the layer was put at the interface by hand. The potentials have no explicit long-range electrostatics. PET-MAD's energies favour large dipoles more than r²SCAN's do, so it probably exaggerates differences between layers. The slab's free faces can set its gap. The melt's height is fixed by an assumed volume for each oxide, which the added thickness mostly repeats.", "note": "This is one small glass. Its step scatters from glass to glass by 0.6 to 1.2 V, depending on the layer, so only the mean of many is a prediction. A state's shares are as the DFT code divides it among the atoms, and another division would give other shares.", "zero_of_the_shifts": "The blank only adds HfO₂ to HfO₂, which should shift nothing, yet its vacuum step lies 0.26 ± 0.05 V from that of the stack with no layer, for an unknown cause. So the zero of these shifts is unsure by about that much, and those from the blank were mostly more negative than the measured ones.", "threshold_shift_of_all_cells_V": {"mean": -0.811, "standard_error": 0.077, "cells": 128, "mean_from_the_stack_with_no_layer": -0.547}, "r2SCAN": {"vacuum_step_hafnia_less_silica_eV": -0.307, "slab_gap_eV": 4.305, "highest_filled_state_shares": {"O": 0.95, "Si": 0.0, "Hf": 0.05, "Ca": 0.0, "La": 0.0}, "lowest_empty_state_shares": {"O": 0.39, "Si": 0.0, "Hf": 0.61, "Ca": 0.0, "La": 0.0}, "threshold_shift_V": -1.286, "largest_force_left_eV_per_angstrom": 0.031, "dopants": {"Ca": {"effective_coordination_number": 4.45, "oxygen_bond_angstrom": 2.322, "share_of_its_oxygens_on_Si": 0.62, "share_of_its_oxygens_on_Hf": 0.46}, "La": {"effective_coordination_number": 5.94, "oxygen_bond_angstrom": 2.455, "share_of_its_oxygens_on_Si": 0.46, "share_of_its_oxygens_on_Hf": 0.54}}, "Si_O_Si_bridges": 42, "oxygens_on_one_Si": 12, "O_O_bonds": 0}, "structure_from_the_learned_potentials": {"cell_angstrom": [10.5, 10.5, 29.0], "elements": "O O O Si O O Si O O Si Si Si O O Si Si O Si O Si O Si Si Si O O Si O Si O O O Si Si O O Si O O Si O O Si O O O O O O O O O O Si O Si Si O O Si O O O O O O O O Si O O O O O O O Hf Hf Hf Hf Hf Hf O Hf O Hf O O O O Hf O Hf O O O Hf O O Hf O O O O O O Hf Hf O O O O Hf Hf O O O O O O O O O O Hf O O O O O Hf Hf Hf Hf O Hf O Hf O O O O O Hf O O Ca O O Ca Ca La O O Ca La Ca O O Ca O", "tags": "10010000100000111011110111110010001010000100001011110011000110000111010121122221211111121222112222112211111121212121211121222121221122221212122111111111111111111", "positions_angstrom": [[0.363, 4.621, 10.796], [1.394, 6.51, 7.523], [8.62, 4.161, 5.266], [9.822, 5.759, 10.48], [8.257, 10.079, 8.806], [5.277, 7.773, 5.738], [3.845, 8.242, 6.306], [9.301, 0.424, 6.704], [7.119, 7.527, 13.31], [4.896, 7.31, 9.016], [1.675, 0.043, 8.891], [8.517, 4.153, 8.394], [9.757, 8.275, 7.437], [2.667, 0.768, 7.854], [7.067, 9.486, 9.984], [6.837, 1.929, 11.042], [4.038, 2.164, 9.99], [6.628, 7.547, 6.592], [4.403, 6.238, 10.085], [2.019, 0.46, 12.082], [3.595, 4.209, 11.62], [8.428, 7.814, 12.325], [4.367, 3.67, 6.308], [6.18, 6.254, 13.877], [0.585, 1.203, 12.49], [2.287, 4.436, 15.612], [0.738, 4.469, 15.119], [8.171, 2.39, 11.752], [2.022, 5.938, 6.141], [6.277, 7.185, 8.158], [7.935, 8.544, 10.958], [3.202, 4.806, 6.174], [3.911, 0.792, 6.844], [8.727, 9.536, 7.355], [6.544, 2.627, 9.587], [3.847, 7.892, 7.91], [0.187, 1.776, 14.027], [3.892, 2.138, 5.886], [4.679, 3.568, 7.898], [0.535, 7.675, 8.244], [0.061, 2.708, 6.435], [5.617, 2.477, 12.043], [7.195, 4.681, 5.936], [7.486, 8.92, 6.524], [1.434, 8.998, 8.488], [0.747, 5.16, 5.424], [9.163, 1.426, 14.372], [3.81, 9.864, 6.063], [10.439, 7.021, 9.609], [6.671, 0.341, 10.792], [5.007, 6.837, 14.811], [3.132, 1.638, 12.353], [7.202, 4.192, 7.474], [10.064, 4.243, 6.085], [9.22, 6.463, 11.841], [4.096, 5.775, 11.689], [5.148, 2.332, 8.826], [7.341, 6.294, 5.875], [0.371, 0.977, 8.69], [4.056, 2.67, 11.534], [1.967, 0.217, 10.461], [2.702, 7.331, 5.551], [9.688, 4.899, 7.537], [8.979, 2.593, 8.51], [5.714, 4.137, 5.458], [3.124, 6.822, 12.39], [7.158, 5.187, 14.599], [8.504, 4.985, 9.768], [9.943, 1.676, 7.559], [5.531, 5.658, 12.478], [5.21, 1.019, 7.84], [5.592, 8.724, 9.787], [10.054, 0.866, 23.734], [5.26, 0.071, 18.129], [10.075, 4.989, 20.054], [1.305, 3.26, 21.718], [3.057, 4.677, 22.2], [1.305, 2.014, 23.306], [8.311, 7.259, 23.309], [10.374, 3.861, 18.309], [6.557, 4.678, 22.199], [8.308, 0.886, 19.759], [4.709, 7.807, 18.24], [8.293, 6.228, 19.485], [2.503, 8.313, 15.293], [1.685, 9.965, 16.099], [6.501, 4.917, 20.027], [8.316, 8.508, 21.727], [6.71, 7.434, 19.791], [1.306, 5.787, 21.919], [10.058, 9.923, 22.212], [1.308, 8.509, 21.726], [1.191, 1.112, 19.618], [9.882, 7.488, 19.768], [10.061, 8.555, 23.689], [3.056, 8.557, 23.682], [8.306, 2.012, 23.304], [3.054, 3.309, 23.674], [6.227, 2.533, 16.452], [6.242, 3.675, 18.192], [10.055, 3.308, 23.68], [4.806, 0.539, 21.915], [10.129, 10.212, 20.091], [1.162, 1.109, 15.106], [6.548, 10.183, 20.155], [4.983, 5.223, 17.881], [4.962, 6.335, 19.599], [5.523, 0.574, 16.146], [4.808, 5.791, 21.911], [0.447, 3.38, 13.897], [6.554, 3.308, 23.67], [4.466, 2.684, 18.596], [3.054, 9.925, 22.208], [6.501, 8.892, 18.289], [3.061, 6.114, 23.728], [6.398, 0.703, 14.36], [8.308, 0.535, 21.92], [3.562, 0.514, 15.98], [1.099, 0.045, 17.96], [3.048, 0.432, 20.112], [3.056, 0.869, 23.73], [1.551, 2.717, 18.5], [1.304, 0.537, 21.921], [4.804, 3.265, 21.716], [6.556, 9.926, 22.208], [6.82, 2.192, 19.47], [6.558, 6.115, 23.727], [3.073, 5.825, 20.116], [8.312, 3.259, 21.718], [8.309, 5.788, 21.916], [10.062, 8.911, 18.249], [4.93, 1.146, 19.738], [4.805, 2.014, 23.3], [4.809, 7.261, 23.306], [10.057, 6.113, 23.732], [10.058, 4.674, 22.204], [6.512, 9.31, 16.285], [1.308, 7.26, 23.31], [9.763, 2.185, 19.355], [6.559, 8.557, 23.68], [10.305, 9.116, 16.198], [4.807, 8.513, 21.724], [6.554, 0.868, 23.728], [1.2, 6.524, 19.658], [8.352, 7.516, 17.772], [9.44, 8.663, 13.22], [1.007, 7.556, 13.322], [1.462, 7.96, 18.283], [8.32, 10.17, 18.2], [10.198, 2.585, 10.812], [8.397, 9.792, 14.922], [3.2, 6.553, 16.622], [2.255, 9.626, 12.88], [1.159, 5.4, 18.044], [8.797, 5.99, 16.042], [7.291, 2.761, 14.124], [2.98, 2.668, 16.831], [0.248, 5.958, 14.747], [10.162, 3.943, 16.278], [4.097, 8.566, 13.637], [8.249, 4.707, 18.036]]}, "structure_after_r2SCAN": {"cell_angstrom": [10.5, 10.5, 29.0], "elements": "O O O Si O O Si O O Si Si Si O O Si Si O Si O Si O Si Si Si O O Si O Si O O O Si Si O O Si O O Si O O Si O O O O O O O O O O Si O Si Si O O Si O O O O O O O O Si O O O O O O O Hf Hf Hf Hf Hf Hf O Hf O Hf O O O O Hf O Hf O O O Hf O O Hf O O O O O O Hf Hf O O O O Hf Hf O O O O O O O O O O Hf O O O O O Hf Hf Hf Hf O Hf O Hf O O O O O Hf O O Ca O O Ca Ca La O O Ca La Ca O O Ca O", "tags": "10010000100000111011110111110010001010000100001011110011000110000111010121122221211111121222112222112211111121212121211121222121221122221212122111111111111111111", "positions_angstrom": [[0.406, 4.542, 10.574], [1.394, 6.51, 7.523], [8.62, 4.161, 5.266], [9.859, 5.703, 10.407], [8.257, 10.079, 8.806], [5.277, 7.773, 5.738], [3.845, 8.242, 6.306], [9.301, 0.424, 6.704], [7.368, 7.511, 13.27], [4.896, 7.31, 9.016], [1.675, 0.043, 8.891], [8.517, 4.153, 8.394], [9.757, 8.275, 7.437], [2.667, 0.768, 7.854], [7.09, 9.443, 9.974], [6.903, 1.871, 10.988], [4.057, 2.201, 10.001], [6.628, 7.547, 6.592], [4.44, 6.173, 10.018], [2.178, 0.427, 12.054], [3.728, 4.223, 11.69], [8.609, 7.768, 12.206], [4.367, 3.67, 6.308], [6.433, 6.201, 13.726], [0.712, 1.07, 12.431], [2.613, 4.293, 15.254], [1.058, 4.382, 14.821], [8.288, 2.305, 11.615], [2.022, 5.938, 6.141], [6.277, 7.185, 8.158], [7.993, 8.456, 10.864], [3.202, 4.806, 6.174], [3.911, 0.792, 6.844], [8.727, 9.536, 7.355], [6.568, 2.577, 9.548], [3.847, 7.892, 7.91], [0.447, 1.748, 13.943], [3.892, 2.138, 5.886], [4.679, 3.568, 7.898], [0.535, 7.675, 8.244], [0.061, 2.708, 6.435], [5.726, 2.459, 12.011], [7.195, 4.681, 5.936], [7.486, 8.92, 6.524], [1.434, 8.998, 8.488], [0.747, 5.16, 5.424], [9.462, 1.369, 14.375], [3.81, 9.864, 6.063], [10.455, 7.014, 9.598], [6.689, 0.285, 10.788], [5.254, 6.731, 14.667], [3.229, 1.647, 12.346], [7.202, 4.192, 7.474], [10.064, 4.243, 6.085], [9.3, 6.35, 11.796], [4.27, 5.774, 11.645], [5.148, 2.332, 8.826], [7.341, 6.294, 5.875], [0.371, 0.977, 8.69], [4.16, 2.685, 11.55], [2.075, 0.174, 10.436], [2.702, 7.331, 5.551], [9.688, 4.899, 7.537], [8.979, 2.593, 8.51], [5.714, 4.137, 5.458], [3.346, 6.861, 12.337], [7.415, 5.101, 14.388], [8.479, 5.011, 9.742], [9.943, 1.676, 7.559], [5.772, 5.692, 12.296], [5.21, 1.019, 7.84], [5.592, 8.7, 9.806], [10.442, 0.656, 23.388], [5.602, -0.12, 17.813], [10.452, 4.796, 19.722], [1.693, 3.049, 21.372], [3.446, 4.466, 21.853], [1.693, 1.803, 22.96], [8.699, 7.048, 22.963], [10.74, 3.671, 17.984], [6.945, 4.467, 21.853], [8.69, 0.697, 19.417], [5.077, 7.648, 17.97], [8.671, 6.052, 19.17], [2.81, 8.165, 15.094], [2.024, 9.879, 15.752], [6.88, 4.731, 19.706], [8.704, 8.297, 21.381], [7.1, 7.253, 19.472], [1.695, 5.576, 21.573], [10.446, 9.712, 21.866], [1.697, 8.298, 21.38], [1.572, 0.93, 19.28], [10.253, 7.311, 19.448], [10.449, 8.344, 23.342], [3.444, 8.346, 23.336], [8.694, 1.801, 22.958], [3.443, 3.099, 23.328], [6.585, 2.373, 16.166], [6.594, 3.513, 17.907], [10.444, 3.097, 23.333], [5.194, 0.328, 21.569], [10.512, 10.02, 19.739], [1.534, 1.2, 14.985], [6.942, 9.985, 19.806], [5.343, 5.058, 17.591], [5.342, 6.166, 19.298], [5.885, 0.41, 15.852], [5.196, 5.58, 21.565], [0.669, 3.329, 13.584], [6.942, 3.097, 23.324], [4.823, 2.497, 18.264], [3.443, 9.714, 21.862], [6.863, 8.71, 17.981], [3.449, 5.903, 23.381], [6.752, 0.58, 14.082], [8.697, 0.324, 21.574], [3.947, 0.302, 15.575], [1.52, -0.168, 17.64], [3.425, 0.258, 19.776], [3.444, 0.658, 23.384], [1.915, 2.515, 18.132], [1.692, 0.326, 21.575], [5.192, 3.054, 21.37], [6.944, 9.715, 21.862], [7.196, 1.999, 19.133], [6.946, 5.904, 23.38], [3.449, 5.659, 19.776], [8.7, 3.049, 21.372], [8.697, 5.577, 21.569], [10.457, 8.728, 17.93], [5.304, 0.969, 19.408], [5.193, 1.804, 22.954], [5.198, 7.05, 22.96], [10.445, 5.902, 23.386], [10.446, 4.464, 21.858], [6.839, 9.137, 15.973], [1.696, 7.049, 22.964], [10.146, 1.994, 19.024], [6.947, 8.346, 23.333], [10.681, 8.986, 15.848], [5.196, 8.302, 21.377], [6.942, 0.657, 23.382], [1.557, 6.32, 19.361], [8.731, 7.358, 17.458], [9.699, 8.643, 12.966], [1.279, 7.574, 13.256], [1.828, 7.754, 17.993], [8.71, 10.016, 17.831], [10.343, 2.505, 10.798], [8.726, 9.697, 14.743], [3.49, 6.398, 16.404], [2.479, 9.637, 12.907], [1.539, 5.198, 17.738], [9.112, 5.851, 15.768], [7.605, 2.699, 13.991], [3.319, 2.512, 16.448], [0.563, 5.878, 14.52], [10.497, 3.812, 15.965], [4.416, 8.56, 13.574], [8.608, 4.538, 17.718]]}, "run_times": ["melt and quench of 2 cells with the learned potential PET-MAD, 64 runs (161 atoms): 1,942 to 5,912 s each on 4 vCPUs (AMD EPYC, Intel Xeon).", "r²SCAN relaxation, 128 runs (161 atoms): 113 to 760 s each on 16 vCPUs (AMD EPYC, Intel Xeon).", "HSE06 single point, 4 runs (161 atoms): 579 to 783 s each on 16 vCPUs (AMD EPYC, Intel Xeon)."]}